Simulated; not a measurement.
{"formula": "Ba2In2Ge2As", "space_group": "C2/m", "property": "plasma frequency and Fermi velocity", "method": {"name": "r²SCAN", "program": "The DFT code and BoltzTraP2 26.3.1", "known_error": "In our tests on 28 metals, its plasma frequencies missed the measured ones by 13% in the median and were mostly too high, most of all in the magnets Fe and FeSn, at 1.7 and 2.6 times the measured."}, "notes": ["BoltzTraP2 interpolated the bands from 783 irreducible k-points. The sums over the Fermi surface are at 300 K, without spin–orbit coupling. The plasma frequency is Drude's, unscreened. All electrons are taken to have one mean free path λ, which isn't calculated. Correlations that make electrons heavier are left out."], "values": {"plasma_frequency_eV": 2.49, "rms_fermi_velocity_1e5_m_per_s": 5.44, "resistivity_times_mean_free_path_1e-16_ohm_m2": 46.7, "lowest_plasma_frequency_eV": 0.94, "highest_plasma_frequency_eV": 3.2, "resistivity_times_mean_free_path_along_best_axis_1e-16_ohm_m2": 28.2, "resistivity_times_mean_free_path_along_worst_axis_1e-16_ohm_m2": 235}, "structure": {"cell": {"a": 16.404, "b": 4.25, "c": 6.525, "beta": 107.39}, "sites": [["Ba", "4i", 0.3714, 0, 0.7074], ["In", "4i", 0.1004, 0, 0.7451], ["Ge", "4i", 0.2674, 0, 0.1367], ["As", "2a", 0, 0, 0]], "relaxed_in": "r²SCAN", "starting_structure": "a calculated one from the Alexandria database"}, "ground_state": {"method": "r²SCAN", "program": "dft", "energy_above_hull_meV_per_atom": 129, "magnetic_order": "none"}, "notes_on_the_results": {"notes": ["The plasma frequency is 3.20 eV along b, 2.72 at 19° from [101] and 0.94 at 25° from c, with a root mean square of 2.49. On their own k-mesh, these sums have 0.25 states per eV and atom at the Fermi level.", "The resistivity times λ is 28.2 × 10⁻¹⁶ Ω m² along b, 40.6 at 20° from [101] and 235 at 25° from c, with a harmonic mean of 46.7."]}, "run_times": {"this_property": ["r²SCAN single point with band energies, 5 runs (7 atoms, 200 k-points): from 9 s (bands at 296 k-points) to 15 s (bands at 320 k-points) on 16 vCPUs, summing to 64 s.", "BoltzTraP2, band interpolation and Boltzmann transport, 3 runs (7 atoms): from 2 s (2 bands, 112 irreducible k-points) to 5 s (3 bands, 783 irreducible k-points) on 4 vCPUs (AMD EPYC), summing to 11 s.", "Together these used 18 vCPU-minutes."]}}